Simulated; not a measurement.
{"formula": "K3Hg2SbO6", "space_group": "C2/m", "property": "spin–orbit splittings at the band edges", "method": {"name": "r²SCAN with spin–orbit coupling", "program": "dft", "known_error": "In our tests on 11 semiconductors with no atom heavier than tellurium, r²SCAN's split-off energies were typically 5% under the measured ones (in Carrier and Wei, arXiv:cond-mat/0403409), while its gaps are usually too narrow, and its spin splittings have had only one test against measurement (Sakano et al., arXiv:1205.3005)."}, "notes": ["The bands, and so the gap, were made self-consistent with spin–orbit coupling, with no atom moved.", "The crystal has an inversion, which with time reversal keeps every level twofold, so no band's spins are split.", "Coordinates of k are in the reciprocal axes of the conventional cell.", "The remaining notes are on the crystal's structure and ground state.", "The gap in r²SCAN is typically 20 to 30% too narrow, by our tests."], "structure": {"cell": {"a": 5.783, "b": 11.065, "c": 6.105, "beta": 102.52}, "sites": [["K", "2a", 0, 0, 0], ["K", "4g", 0, 0.3218, 0], ["Hg", "4h", 0, 0.1497, 0.5], ["Sb", "2d", 0, 0.5, 0.5], ["O", "4i", 0.3252, 0, 0.7378], ["O", "8j", 0.2248, 0.3665, 0.6691]], "relaxed_in": "r²SCAN", "starting_structure": "a guess, made by putting other elements into a known structure and scaling its cell"}, "values": {"r²SCAN_gap_without_the_coupling_eV": 1.83, "r²SCAN_gap_with_the_coupling_eV": 1.83, "valence_top_at": "near k = (0, 0.5, 0.5)", "conduction_bottom_at": "Γ", "valence_spin_splitting_meV": 0, "valence_spin_splitting_coefficient_α_eV_Å": 0, "conduction_spin_splitting_meV": 0, "conduction_spin_splitting_coefficient_α_eV_Å": 0}, "ground_state": {"method": "r²SCAN", "program": "dft", "energy_above_hull_meV_per_atom": 11, "magnetic_order": "none"}, "notes_on_the_results": {"notes": ["Without the coupling, neither edge is a threefold level that lies clear of the other bands, so no split-off energy is given."]}, "run_times": {"this_property": ["r²SCAN+SOC single point with band energies (12 atoms, 45 k-points, with a search for the band edges over many further k-points): 19 s on 16 vCPUs (Intel Xeon)."]}}